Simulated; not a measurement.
{"material": "amorphous B₀.₉Sc₀.₁O₁.₅ on GaN", "family": "amorphous insulators on GaN and silicon carbide", "design": {"channel": "GaN", "host": "B", "guest": "Sc", "share": 0.1, "nitrogen": 0}, "what": "one periodic stack of amorphous B₀.₉Sc₀.₁O₁.₅ and GaN(0001), with two interfaces", "formula": "Ga120Sc5B49H18N120O90", "method": "Quenched from the melt with the learned potential PET-MAD, and partly relaxed in r²SCAN with the channel's inner planes held. The barriers use this stack's line-up, HSE06 edges for the channel, and dielectric-dependent PBE0 edges for the vibrating glass. The channel is two mirrored halves, whose backs are capped with hydrogen and face each other across a gap.", "check_against_measurements": {"summary": "Barriers for holes were compared with 18 photoemission values from three groups, mostly of simple oxides on GaN. A change of insulator within one group's values was 0.63 eV off, against 1.03 eV for predicting no change, but among the metal oxides alone it was hardly better than predicting no change. Barriers for electrons failed the same check (1.6 eV off, no better than no change), and oxynitrides, the interface's own dipole and the other properties are unchecked.", "properties": {"barrier for holes": {"bar": "missed, with an error in a change of 0.63 eV, where 0.5 was allowed and predicting no change gives 1.03", "least_change_taken_as_resolved": "0.65 eV"}}, "failed": {"barrier for electrons": "an error in a change of 1.63 eV, against a bar of 0.50 and 1.60 for predicting no change"}}, "known_limit": "Against 12 measured cases on GaN and SiC, ten of this method's conduction edges were within about 0.8 eV, as often high as low. MgO's was about 3 eV too low, and that of an oxide of Al and Ti 1.5 eV too high. So a change in the barrier for electrons between insulators was no better than predicting none.", "caveats": ["By our own rule, a cell is partly crystallised if its cations' strongest Bragg peak is over half a perfect crystal's. Glassy ones have 0.15 to 0.4 of it, and some lie between.", "The hybrid's gaps of these glasses can miss those of real films by about 2 eV either way. Silica's is 9.9 eV against a measured 8.9 (Afanas'ev and Stesmans, 2000), and MgO's barriers on GaN are 2.3 eV for holes and 0.1 for electrons, against a measured 1.2 and 2.8 (Supardan and colleagues, 2019)."], "quench_ps": 14.1, "partly_crystallised": false, "strongest_bragg_peak_of_the_cations": 0.148, "barriers_ev": {"electrons": 4.14, "holes": 2.606}, "r2scan_gap_at_one_k_point_ev": 2.034, "largest_force_left_ev_angstrom": 0.428, "structure_from_learned_potential": {"lattice_angstrom": [[9.567, 5.524, 0.0], [-9.567, 5.524, 0.0], [0.0, 0.0, 48.273]], "sites_fractional": [["Ga", 0.0088, 0.5011, 0.5861], ["Ga", 0.168, 0.8336, 0.5798], ["Ga", 0.0014, 0.0036, 0.5818], ["Ga", 0.177, 0.3442, 0.5816], ["Ga", 0.3373, 0.6695, 0.5801], ["Ga", 0.3238, 0.1591, 0.5796], ["Ga", 0.486, 0.4848, 0.5813], ["Ga", 0.665, 0.8301, 0.581], ["Ga", 0.4932, 0.9985, 0.5792], ["Ga", 0.6607, 0.3358, 0.5815], ["Ga", 0.844, 0.6589, 0.582], ["Ga", 0.8227, 0.1559, 0.5835], ["N", 0.1676, 0.6658, 0.5686], ["N", 0.3281, 0.9971, 0.5656], ["N", 0.163, 0.171, 0.5671], ["N", 0.3348, 0.5073, 0.5653], ["N", 0.5048, 0.8371, 0.5669], ["N", 0.4915, 0.3252, 0.5667], ["N", 0.6662, 0.6579, 0.5722], ["N", 0.8312, 0.9956, 0.5685], ["N", 0.6627, 0.1682, 0.5691], ["N", 0.8359, 0.4914, 0.5683], ["N", 0.9995, 0.8348, 0.5684], ["N", 0.995, 0.3255, 0.5707], ["Ga", 0.1661, 0.6654, 0.5279], ["Ga", 0.3325, 0.9998, 0.5263], ["Ga", 0.1661, 0.1678, 0.5273], ["Ga", 0.3329, 0.5004, 0.5263], ["Ga", 0.5005, 0.8336, 0.527], ["Ga", 0.4989, 0.332, 0.527], ["Ga", 0.6665, 0.665, 0.5285], ["Ga", 0.8337, 0.0003, 0.5279], ["Ga", 0.6667, 0.1677, 0.5281], ["Ga", 0.8344, 0.4982, 0.5281], ["Ga", 0.0002, 0.8342, 0.5277], ["Ga", 0.9992, 0.3323, 0.5291], ["N", 0.0, 0.5, 0.5142], ["N", 0.1667, 0.8333, 0.5142], ["N", 0.0, 0.0, 0.5142], ["N", 0.1667, 0.3333, 0.5142], ["N", 0.3333, 0.6667, 0.5142], ["N", 0.3333, 0.1667, 0.5142], ["N", 0.5, 0.5, 0.5142], ["N", 0.6667, 0.8333, 0.5142], ["N", 0.5, 0.0, 0.5142], ["N", 0.6667, 0.3333, 0.5142], ["N", 0.8333, 0.6667, 0.5142], ["N", 0.8333, 0.1667, 0.5142], ["Ga", 0.0, 0.5, 0.4736], ["Ga", 0.1667, 0.8333, 0.4736], ["Ga", 0.0, 0.0, 0.4736], ["Ga", 0.1667, 0.3333, 0.4736], ["Ga", 0.3333, 0.6667, 0.4736], ["Ga", 0.3333, 0.1667, 0.4736], ["Ga", 0.5, 0.5, 0.4736], ["Ga", 0.6667, 0.8333, 0.4736], ["Ga", 0.5, 0.0, 0.4736], ["Ga", 0.6667, 0.3333, 0.4736], ["Ga", 0.8333, 0.6667, 0.4736], ["Ga", 0.8333, 0.1667, 0.4736], ["N", 0.1667, 0.6667, 0.4604], ["N", 0.3333, 1.0, 0.4604], ["N", 0.1667, 0.1667, 0.4604], ["N", 0.3333, 0.5, 0.4604], ["N", 0.5, 0.8333, 0.4604], ["N", 0.5, 0.3333, 0.4604], ["N", 0.6667, 0.6667, 0.4604], ["N", 0.8333, 1.0, 0.4604], ["N", 0.6667, 0.1667, 0.4604], ["N", 0.8333, 0.5, 0.4604], ["N", 0.0, 0.8333, 0.4604], ["N", 1.0, 0.3333, 0.4604], ["Ga", 0.1667, 0.6667, 0.4198], ["Ga", 0.3333, 1.0, 0.4198], ["Ga", 0.1667, 0.1667, 0.4198], ["Ga", 0.3333, 0.5, 0.4198], ["Ga", 0.5, 0.8333, 0.4198], ["Ga", 0.5, 0.3333, 0.4198], ["Ga", 0.6667, 0.6667, 0.4198], ["Ga", 0.8333, 1.0, 0.4198], ["Ga", 0.6667, 0.1667, 0.4198], ["Ga", 0.8333, 0.5, 0.4198], ["Ga", 0.0, 0.8333, 0.4198], ["Ga", 1.0, 0.3333, 0.4198], ["N", 0.0, 0.5, 0.4066], ["N", 0.1667, 0.8333, 0.4066], ["N", 0.0, 0.0, 0.4066], ["N", 0.1667, 0.3333, 0.4066], ["N", 0.3333, 0.6667, 0.4066], ["N", 0.3333, 0.1667, 0.4066], ["N", 0.5, 0.5, 0.4066], ["N", 0.6667, 0.8333, 0.4066], ["N", 0.5, 0.0, 0.4066], ["N", 0.6667, 0.3333, 0.4066], ["N", 0.8333, 0.6667, 0.4066], ["N", 0.8333, 0.1667, 0.4066], ["Ga", 0.0, 0.5, 0.366], ["Ga", 0.1667, 0.8333, 0.366], ["Ga", 0.0, 0.0, 0.366], ["Ga", 0.1667, 0.3333, 0.366], ["Ga", 0.3333, 0.6667, 0.366], ["Ga", 0.3333, 0.1667, 0.366], ["Ga", 0.5, 0.5, 0.366], ["Ga", 0.6667, 0.8333, 0.366], ["Ga", 0.5, 0.0, 0.366], ["Ga", 0.6667, 0.3333, 0.366], ["Ga", 0.8333, 0.6667, 0.366], ["Ga", 0.8333, 0.1667, 0.366], ["N", 0.1667, 0.6667, 0.3528], ["N", 0.3333, 1.0, 0.3528], ["N", 0.1667, 0.1667, 0.3528], ["N", 0.3333, 0.5, 0.3528], ["N", 0.5, 0.8333, 0.3528], ["N", 0.5, 0.3333, 0.3528], ["N", 0.6667, 0.6667, 0.3528], ["N", 0.8333, 1.0, 0.3528], ["N", 0.6667, 0.1667, 0.3528], ["N", 0.8333, 0.5, 0.3528], ["N", 0.0, 0.8333, 0.3528], ["N", 1.0, 0.3333, 0.3528], ["H", 0.3333, 1.0, 0.3316], ["H", 0.1667, 0.1667, 0.3316], ["H", 0.3333, 0.5, 0.3316], ["H", 0.5, 0.8333, 0.3316], ["H", 0.6667, 0.6667, 0.3316], ["H", 0.6667, 0.1667, 0.3316], ["H", 0.8333, 0.5, 0.3316], ["H", 0.0, 0.8333, 0.3316], ["H", 1.0, 0.3333, 0.3316], ["Ga", 0.0112, 0.4997, 0.0006], ["Ga", 0.1702, 0.8363, 0.0012], ["Ga", 0.9993, 0.0007, 0.0002], ["Ga", 0.1731, 0.3309, 0.9991], ["Ga", 0.3365, 0.6686, 0.0016], ["Ga", 0.3289, 0.16, 0.0022], ["Ga", 0.5147, 0.4969, 0.9998], ["Ga", 0.6595, 0.8261, 0.0002], ["Ga", 0.5058, 0.0067, 0.9996], ["Ga", 0.6708, 0.3468, 0.9986], ["Ga", 0.8382, 0.6744, 0.0015], ["Ga", 0.8379, 0.1663, 0.0017], ["N", 0.1713, 0.671, 0.0142], ["N", 0.3383, 0.0004, 0.014], ["N", 0.1664, 0.1637, 0.0153], ["N", 0.3428, 0.5013, 0.0113], ["N", 0.5001, 0.8385, 0.0136], ["N", 0.496, 0.3244, 0.014], ["N", 0.6681, 0.6665, 0.0147], ["N", 0.8285, 0.9929, 0.0129], ["N", 0.6712, 0.1764, 0.0123], ["N", 0.8426, 0.5044, 0.0122], ["N", 0.0043, 0.8376, 0.0137], ["N", 0.007, 0.3314, 0.0137], ["Ga", 0.1672, 0.6675, 0.0542], ["Ga", 0.3343, 0.0002, 0.0541], ["Ga", 0.1665, 0.1663, 0.0545], ["Ga", 0.3346, 0.4994, 0.053], ["Ga", 0.5003, 0.8346, 0.0539], ["Ga", 0.4994, 0.332, 0.0541], ["Ga", 0.6664, 0.6667, 0.0543], ["Ga", 0.8328, 0.9984, 0.0536], ["Ga", 0.6668, 0.1684, 0.0532], ["Ga", 0.8345, 0.5001, 0.0533], ["Ga", 0.0007, 0.8344, 0.0539], ["Ga", 0.0014, 0.333, 0.0539], ["N", 0.0, 0.5, 0.0671], ["N", 0.1667, 0.8333, 0.0671], ["N", 0.0, 0.0, 0.0671], ["N", 0.1667, 0.3333, 0.0671], ["N", 0.3333, 0.6667, 0.0671], ["N", 0.3333, 0.1667, 0.0671], ["N", 0.5, 0.5, 0.0671], ["N", 0.6667, 0.8333, 0.0671], ["N", 0.5, 0.0, 0.0671], ["N", 0.6667, 0.3333, 0.0671], ["N", 0.8333, 0.6667, 0.0671], ["N", 0.8333, 0.1667, 0.0671], ["Ga", 0.0, 0.5, 0.1076], ["Ga", 0.1667, 0.8333, 0.1076], ["Ga", 0.0, 0.0, 0.1076], ["Ga", 0.1667, 0.3333, 0.1076], ["Ga", 0.3333, 0.6667, 0.1076], ["Ga", 0.3333, 0.1667, 0.1076], ["Ga", 0.5, 0.5, 0.1076], ["Ga", 0.6667, 0.8333, 0.1076], ["Ga", 0.5, 0.0, 0.1076], ["Ga", 0.6667, 0.3333, 0.1076], ["Ga", 0.8333, 0.6667, 0.1076], ["Ga", 0.8333, 0.1667, 0.1076], ["N", 0.1667, 0.6667, 0.1209], ["N", 0.3333, 1.0, 0.1209], ["N", 0.1667, 0.1667, 0.1209], ["N", 0.3333, 0.5, 0.1209], ["N", 0.5, 0.8333, 0.1209], ["N", 0.5, 0.3333, 0.1209], ["N", 0.6667, 0.6667, 0.1209], ["N", 0.8333, 1.0, 0.1209], ["N", 0.6667, 0.1667, 0.1209], ["N", 0.8333, 0.5, 0.1209], ["N", 0.0, 0.8333, 0.1209], ["N", 1.0, 0.3333, 0.1209], ["Ga", 0.1667, 0.6667, 0.1614], ["Ga", 0.3333, 1.0, 0.1614], ["Ga", 0.1667, 0.1667, 0.1614], ["Ga", 0.3333, 0.5, 0.1614], ["Ga", 0.5, 0.8333, 0.1614], ["Ga", 0.5, 0.3333, 0.1614], ["Ga", 0.6667, 0.6667, 0.1614], ["Ga", 0.8333, 1.0, 0.1614], ["Ga", 0.6667, 0.1667, 0.1614], ["Ga", 0.8333, 0.5, 0.1614], ["Ga", 0.0, 0.8333, 0.1614], ["Ga", 1.0, 0.3333, 0.1614], ["N", 0.0, 0.5, 0.1747], ["N", 0.1667, 0.8333, 0.1747], ["N", 0.0, 0.0, 0.1747], ["N", 0.1667, 0.3333, 0.1747], ["N", 0.3333, 0.6667, 0.1747], ["N", 0.3333, 0.1667, 0.1747], ["N", 0.5, 0.5, 0.1747], ["N", 0.6667, 0.8333, 0.1747], ["N", 0.5, 0.0, 0.1747], ["N", 0.6667, 0.3333, 0.1747], ["N", 0.8333, 0.6667, 0.1747], ["N", 0.8333, 0.1667, 0.1747], ["Ga", 0.0, 0.5, 0.2152], ["Ga", 0.1667, 0.8333, 0.2152], ["Ga", 0.0, 0.0, 0.2152], ["Ga", 0.1667, 0.3333, 0.2152], ["Ga", 0.3333, 0.6667, 0.2152], ["Ga", 0.3333, 0.1667, 0.2152], ["Ga", 0.5, 0.5, 0.2152], ["Ga", 0.6667, 0.8333, 0.2152], ["Ga", 0.5, 0.0, 0.2152], ["Ga", 0.6667, 0.3333, 0.2152], ["Ga", 0.8333, 0.6667, 0.2152], ["Ga", 0.8333, 0.1667, 0.2152], ["N", 0.1667, 0.6667, 0.2285], ["N", 0.3333, 1.0, 0.2285], ["N", 0.1667, 0.1667, 0.2285], ["N", 0.3333, 0.5, 0.2285], ["N", 0.5, 0.8333, 0.2285], ["N", 0.5, 0.3333, 0.2285], ["N", 0.6667, 0.6667, 0.2285], ["N", 0.8333, 1.0, 0.2285], ["N", 0.6667, 0.1667, 0.2285], ["N", 0.8333, 0.5, 0.2285], ["N", 0.0, 0.8333, 0.2285], ["N", 1.0, 0.3333, 0.2285], ["H", 0.3333, 1.0, 0.2496], ["H", 0.1667, 0.1667, 0.2496], ["H", 0.3333, 0.5, 0.2496], ["H", 0.5, 0.8333, 0.2496], ["H", 0.6667, 0.6667, 0.2496], ["H", 0.6667, 0.1667, 0.2496], ["H", 0.8333, 0.5, 0.2496], ["H", 0.0, 0.8333, 0.2496], ["H", 1.0, 0.3333, 0.2496], ["B", 0.732, 0.5563, 0.9542], ["O", 0.9899, 0.2301, 0.7014], ["O", 0.9159, 0.2266, 0.867], ["O", 0.3089, 0.1748, 0.8679], ["O", 0.1868, 0.8266, 0.6214], ["B", 0.4804, 0.7238, 0.9484], ["O", 0.8191, 0.8164, 0.7865], ["O", 0.583, 0.1368, 0.6942], ["O", 0.3233, 0.6704, 0.7299], ["O", 0.4498, 0.8239, 0.6945], ["Sc", 0.4767, 0.996, 0.8435], ["B", 0.3819, 0.0015, 0.7934], ["B", 0.614, 0.3389, 0.7336], ["O", 0.6128, 0.0671, 0.8078], ["O", 0.8488, 0.0483, 0.8327], ["O", 0.5996, 0.9488, 0.6567], ["O", 0.7475, 0.0972, 0.6192], ["O", 0.4843, 0.7271, 0.9204], ["B", 0.3105, 0.167, 0.7786], ["O", 0.1227, 0.2956, 0.7714], ["B", 0.9101, 0.4106, 0.823], ["O", 0.1256, 0.5011, 0.7541], ["O", 0.3163, 0.8902, 0.8781], ["O", 0.6855, 0.1577, 0.9295], ["O", 0.2821, 0.5292, 0.6524], ["O", 0.4388, 0.9711, 0.6152], ["O", 0.8603, 0.6096, 0.8583], ["B", 0.0553, 0.4457, 0.9137], ["O", 0.398, 0.6933, 0.6158], ["O", 0.4555, 0.3687, 0.6476], ["B", 0.8831, 0.1754, 0.8405], ["B", 0.3986, 0.6227, 0.6381], ["O", 0.8238, 0.7529, 0.731], ["O", 0.1828, 0.5608, 0.922], ["B", 0.3464, 0.9472, 0.9049], ["O", 0.7784, 0.7435, 0.6459], ["Sc", 0.745, 0.8625, 0.748], ["O", 0.2752, 0.1081, 0.9607], ["O", 0.6179, 0.4584, 0.9703], ["O", 0.7682, 0.5114, 0.9305], ["O", 0.326, 0.934, 0.8172], ["B", 0.3334, 0.3305, 0.6346], ["O", 0.4804, 0.6477, 0.8748], ["O", 0.6587, 0.4228, 0.7108], ["O", 0.1874, 0.8552, 0.9636], ["B", 0.8865, 0.1226, 0.7175], ["B", 0.4399, 0.7252, 0.8595], ["Sc", 0.7407, 0.2456, 0.7857], ["B", 0.045, 0.7445, 0.6308], ["O", 0.2745, 0.1092, 0.6159], ["O", 0.093, 0.6969, 0.8715], ["O", 0.3376, 0.3917, 0.6091], ["B", 0.0243, 0.2453, 0.883], ["O", 0.8577, 0.4442, 0.8006], ["B", 0.4525, 0.2294, 0.8722], ["O", 0.8216, 0.6838, 0.9641], ["O", 0.222, 0.2917, 0.9647], ["B", 0.9457, 0.7852, 0.7415], ["O", 0.0729, 0.889, 0.7331], ["O", 0.477, 0.9846, 0.9128], ["B", 0.8363, 0.6853, 0.8385], ["O", 0.5201, 0.1706, 0.8607], ["B", 0.3756, 0.1836, 0.7144], ["O", 0.4062, 0.137, 0.7895], ["B", 0.8541, 0.6968, 0.6608], ["Sc", 0.9219, 0.5103, 0.7556], ["O", 0.9464, 0.7105, 0.7669], ["B", 0.2316, 0.7506, 0.8695], ["Sc", 0.7174, 0.8623, 0.8198], ["O", 0.9128, 0.3061, 0.7621], ["O", 0.5221, 0.3435, 0.8898], ["O", 0.8777, 0.2705, 0.8214], ["O", 0.0484, 0.3948, 0.6639], ["B", 0.1432, 0.4659, 0.6436], ["O", 0.9049, 0.5505, 0.7179], ["B", 0.9555, 0.2962, 0.681], ["B", 0.1631, 0.0217, 0.7412], ["O", 0.679, 0.8551, 0.6217], ["O", 0.1029, 0.507, 0.9679], ["O", 0.9067, 0.0466, 0.7362], ["B", 0.2666, 0.362, 0.7686], ["B", 0.5589, 0.3444, 0.6381], ["O", 0.5222, 0.5368, 0.9124], ["B", 0.7808, 0.2187, 0.9503], ["O", 0.5322, 0.836, 0.8441], ["O", 0.6333, 0.4059, 0.6147], ["B", 0.4543, 0.4085, 0.8996], ["O", 0.3361, 0.4919, 0.7565], ["B", 0.2696, 0.5597, 0.7462], ["O", 0.8184, 0.2651, 0.6789], ["B", 0.4554, 0.755, 0.7174], ["B", 0.5276, 0.1984, 0.6777], ["B", 0.3309, 0.897, 0.6316], ["O", 0.5892, 0.7634, 0.9651], ["O", 0.571, 0.7677, 0.7279], ["O", 0.2977, 0.6834, 0.86], ["O", 0.7902, 0.5939, 0.6793], ["B", 0.6579, 0.7428, 0.6404], ["O", 0.8134, 0.3569, 0.9571], ["B", 0.838, 0.4421, 0.9331], ["B", 0.052, 0.3589, 0.7624], ["O", 0.9976, 0.7614, 0.6554], ["B", 0.5586, 0.9598, 0.7872], ["O", 0.6291, 0.892, 0.7825], ["O", 0.958, 0.6487, 0.6118], ["O", 0.9217, 0.7147, 0.8151], ["O", 0.9353, 0.4532, 0.9146], ["B", 0.7911, 0.5266, 0.703], ["O", 0.257, 0.9697, 0.9205], ["O", 0.3119, 0.348, 0.8972], ["O", 0.4072, 0.1887, 0.6873], ["O", 0.7478, 0.0928, 0.7141], ["O", 0.2008, 0.2326, 0.6437], ["O", 0.9851, 0.493, 0.8442], ["O", 0.5286, 0.651, 0.6493], ["B", 0.8934, 0.7505, 0.7901], ["O", 0.0593, 0.3313, 0.9055], ["O", 0.1004, 0.1827, 0.876], ["O", 0.5884, 0.2577, 0.6533], ["B", 0.2041, 0.5794, 0.9496], ["O", 0.4999, 0.0167, 0.9616], ["O", 0.2386, 0.1183, 0.7215], ["O", 0.1868, 0.0563, 0.7689], ["O", 0.0273, 0.0294, 0.6194], ["B", 0.6725, 0.976, 0.6323], ["B", 0.1692, 0.1526, 0.9607], ["O", 0.8303, 0.1508, 0.9644], ["O", 0.339, 0.3029, 0.7789], ["O", 0.0362, 0.0484, 0.9633], ["B", 0.1626, 0.117, 0.6267], ["B", 0.5543, 0.0529, 0.9358], ["O", 0.7418, 0.7253, 0.841], ["B", 0.2393, 0.9717, 0.9487], ["O", 0.4407, 0.9463, 0.7746], ["O", 0.1081, 0.475, 0.6167], ["B", 0.4955, 0.6372, 0.9025], ["B", 0.978, 0.6, 0.8573], ["O", 0.3423, 0.6696, 0.9608], ["O", 0.7033, 0.354, 0.755], ["B", 0.2396, 0.2336, 0.8804], ["B", 0.4696, 0.8849, 0.6697], ["O", 0.349, 0.8745, 0.6585], ["B", 0.7169, 0.1633, 0.6948], ["O", 0.475, 0.2399, 0.7353]]}, "structure_after_r2scan": {"lattice_angstrom": [[9.567, 5.524, 0.0], [-9.567, 5.524, 0.0], [0.0, 0.0, 48.273]], "sites_fractional": [["Ga", 0.0063, 0.5028, 0.5839], ["Ga", 0.17, 0.8335, 0.5809], ["Ga", 0.002, 0.0057, 0.5822], ["Ga", 0.1746, 0.3511, 0.5841], ["Ga", 0.3416, 0.6699, 0.5798], ["Ga", 0.3222, 0.1599, 0.5795], ["Ga", 0.4872, 0.4837, 0.5806], ["Ga", 0.6681, 0.8319, 0.5792], ["Ga", 0.4926, 0.9984, 0.5799], ["Ga", 0.6612, 0.3356, 0.5806], ["Ga", 0.8426, 0.6574, 0.5816], ["Ga", 0.8256, 0.1591, 0.5819], ["N", 0.1712, 0.6673, 0.5687], ["N", 0.3276, 0.9967, 0.566], ["N", 0.1623, 0.1751, 0.5677], ["N", 0.3352, 0.5061, 0.5655], ["N", 0.5064, 0.8389, 0.5668], ["N", 0.4917, 0.3236, 0.5663], ["N", 0.6667, 0.6581, 0.5716], ["N", 0.8338, 0.9974, 0.5676], ["N", 0.6613, 0.167, 0.5689], ["N", 0.8336, 0.4925, 0.5671], ["N", 0.0009, 0.8343, 0.5696], ["N", 0.9928, 0.3288, 0.5694], ["Ga", 0.1669, 0.6661, 0.5279], ["Ga", 0.3325, 0.9998, 0.5266], ["Ga", 0.166, 0.169, 0.5279], ["Ga", 0.3323, 0.4998, 0.5266], ["Ga", 0.5004, 0.8341, 0.5269], ["Ga", 0.4987, 0.3316, 0.5268], ["Ga", 0.6664, 0.6646, 0.5283], ["Ga", 0.8346, 0.0008, 0.5274], ["Ga", 0.6662, 0.1672, 0.528], ["Ga", 0.8338, 0.4983, 0.5274], ["Ga", 0.0007, 0.8344, 0.5281], ["Ga", 0.9994, 0.3326, 0.5287], ["N", 0.0, 0.5, 0.5142], ["N", 0.1667, 0.8333, 0.5142], ["N", 0.0, 0.0, 0.5142], ["N", 0.1667, 0.3333, 0.5142], ["N", 0.3333, 0.6667, 0.5142], ["N", 0.3333, 0.1667, 0.5142], ["N", 0.5, 0.5, 0.5142], ["N", 0.6667, 0.8333, 0.5142], ["N", 0.5, 0.0, 0.5142], ["N", 0.6667, 0.3333, 0.5142], ["N", 0.8333, 0.6667, 0.5142], ["N", 0.8333, 0.1667, 0.5142], ["Ga", 0.0, 0.5, 0.4736], ["Ga", 0.1667, 0.8333, 0.4736], ["Ga", 0.0, 0.0, 0.4736], ["Ga", 0.1667, 0.3333, 0.4736], ["Ga", 0.3333, 0.6667, 0.4736], ["Ga", 0.3333, 0.1667, 0.4736], ["Ga", 0.5, 0.5, 0.4736], ["Ga", 0.6667, 0.8333, 0.4736], ["Ga", 0.5, 0.0, 0.4736], ["Ga", 0.6667, 0.3333, 0.4736], ["Ga", 0.8333, 0.6667, 0.4736], ["Ga", 0.8333, 0.1667, 0.4736], ["N", 0.1667, 0.6667, 0.4604], ["N", 0.3333, 1.0, 0.4604], ["N", 0.1667, 0.1667, 0.4604], ["N", 0.3333, 0.5, 0.4604], ["N", 0.5, 0.8333, 0.4604], ["N", 0.5, 0.3333, 0.4604], ["N", 0.6667, 0.6667, 0.4604], ["N", 0.8333, 1.0, 0.4604], ["N", 0.6667, 0.1667, 0.4604], ["N", 0.8333, 0.5, 0.4604], ["N", 0.0, 0.8333, 0.4604], ["N", 1.0, 0.3333, 0.4604], ["Ga", 0.1667, 0.6667, 0.4198], ["Ga", 0.3333, 1.0, 0.4198], ["Ga", 0.1667, 0.1667, 0.4198], ["Ga", 0.3333, 0.5, 0.4198], ["Ga", 0.5, 0.8333, 0.4198], ["Ga", 0.5, 0.3333, 0.4198], ["Ga", 0.6667, 0.6667, 0.4198], ["Ga", 0.8333, 1.0, 0.4198], ["Ga", 0.6667, 0.1667, 0.4198], ["Ga", 0.8333, 0.5, 0.4198], ["Ga", 0.0, 0.8333, 0.4198], ["Ga", 1.0, 0.3333, 0.4198], ["N", 0.0, 0.5, 0.4066], ["N", 0.1667, 0.8333, 0.4066], ["N", 0.0, 0.0, 0.4066], ["N", 0.1667, 0.3333, 0.4066], ["N", 0.3333, 0.6667, 0.4066], ["N", 0.3333, 0.1667, 0.4066], ["N", 0.5, 0.5, 0.4066], ["N", 0.6667, 0.8333, 0.4066], ["N", 0.5, 0.0, 0.4066], ["N", 0.6667, 0.3333, 0.4066], ["N", 0.8333, 0.6667, 0.4066], ["N", 0.8333, 0.1667, 0.4066], ["Ga", 0.0, 0.5, 0.366], ["Ga", 0.1667, 0.8333, 0.366], ["Ga", 0.0, 0.0, 0.366], ["Ga", 0.1667, 0.3333, 0.366], ["Ga", 0.3333, 0.6667, 0.366], ["Ga", 0.3333, 0.1667, 0.366], ["Ga", 0.5, 0.5, 0.366], ["Ga", 0.6667, 0.8333, 0.366], ["Ga", 0.5, 0.0, 0.366], ["Ga", 0.6667, 0.3333, 0.366], ["Ga", 0.8333, 0.6667, 0.366], ["Ga", 0.8333, 0.1667, 0.366], ["N", 0.1667, 0.6667, 0.3528], ["N", 0.3333, 1.0, 0.3528], ["N", 0.1667, 0.1667, 0.3528], ["N", 0.3333, 0.5, 0.3528], ["N", 0.5, 0.8333, 0.3528], ["N", 0.5, 0.3333, 0.3528], ["N", 0.6667, 0.6667, 0.3528], ["N", 0.8333, 1.0, 0.3528], ["N", 0.6667, 0.1667, 0.3528], ["N", 0.8333, 0.5, 0.3528], ["N", 0.0, 0.8333, 0.3528], ["N", 1.0, 0.3333, 0.3528], ["H", 0.3333, 1.0, 0.3316], ["H", 0.1667, 0.1667, 0.3316], ["H", 0.3333, 0.5, 0.3316], ["H", 0.5, 0.8333, 0.3316], ["H", 0.6667, 0.6667, 0.3316], ["H", 0.6667, 0.1667, 0.3316], ["H", 0.8333, 0.5, 0.3316], ["H", 0.0, 0.8333, 0.3316], ["H", 1.0, 0.3333, 0.3316], ["Ga", 0.0084, 0.5034, 0.0013], ["Ga", 0.1698, 0.8367, 0.0013], ["Ga", 0.9977, 0.0001, 0.0001], ["Ga", 0.1739, 0.3319, 0.0002], ["Ga", 0.336, 0.668, 0.002], ["Ga", 0.3292, 0.1611, 0.0022], ["Ga", 0.5171, 0.4999, 0.9986], ["Ga", 0.655, 0.822, 0.9996], ["Ga", 0.5035, 0.0056, 0.9997], ["Ga", 0.6719, 0.3447, 0.9968], ["Ga", 0.8386, 0.6761, 0.0014], ["Ga", 0.837, 0.1653, 0.0013], ["N", 0.172, 0.6716, 0.0145], ["N", 0.3376, 0.0012, 0.0142], ["N", 0.166, 0.1644, 0.0154], ["N", 0.3433, 0.5014, 0.0116], ["N", 0.4993, 0.8382, 0.0137], ["N", 0.4981, 0.3267, 0.013], ["N", 0.6681, 0.6668, 0.0146], ["N", 0.8262, 0.991, 0.0126], ["N", 0.6704, 0.1747, 0.012], ["N", 0.8394, 0.5042, 0.0122], ["N", 0.0044, 0.8385, 0.014], ["N", 0.0065, 0.3338, 0.0131], ["Ga", 0.1674, 0.6678, 0.0544], ["Ga", 0.3343, 0.0002, 0.0542], ["Ga", 0.1664, 0.1662, 0.0546], ["Ga", 0.3352, 0.4996, 0.0531], ["Ga", 0.5004, 0.8348, 0.0539], ["Ga", 0.5, 0.3325, 0.0536], ["Ga", 0.6663, 0.6668, 0.0542], ["Ga", 0.8321, 0.9978, 0.0534], ["Ga", 0.6665, 0.1683, 0.053], ["Ga", 0.8334, 0.4999, 0.0532], ["Ga", 0.0005, 0.8344, 0.054], ["Ga", 0.0012, 0.3332, 0.0537], ["N", 0.0, 0.5, 0.0671], ["N", 0.1667, 0.8333, 0.0671], ["N", 0.0, 0.0, 0.0671], ["N", 0.1667, 0.3333, 0.0671], ["N", 0.3333, 0.6667, 0.0671], ["N", 0.3333, 0.1667, 0.0671], ["N", 0.5, 0.5, 0.0671], ["N", 0.6667, 0.8333, 0.0671], ["N", 0.5, 0.0, 0.0671], ["N", 0.6667, 0.3333, 0.0671], ["N", 0.8333, 0.6667, 0.0671], ["N", 0.8333, 0.1667, 0.0671], ["Ga", 0.0, 0.5, 0.1076], ["Ga", 0.1667, 0.8333, 0.1076], ["Ga", 0.0, 0.0, 0.1076], ["Ga", 0.1667, 0.3333, 0.1076], ["Ga", 0.3333, 0.6667, 0.1076], ["Ga", 0.3333, 0.1667, 0.1076], ["Ga", 0.5, 0.5, 0.1076], ["Ga", 0.6667, 0.8333, 0.1076], ["Ga", 0.5, 0.0, 0.1076], ["Ga", 0.6667, 0.3333, 0.1076], ["Ga", 0.8333, 0.6667, 0.1076], ["Ga", 0.8333, 0.1667, 0.1076], ["N", 0.1667, 0.6667, 0.1209], ["N", 0.3333, 1.0, 0.1209], ["N", 0.1667, 0.1667, 0.1209], ["N", 0.3333, 0.5, 0.1209], ["N", 0.5, 0.8333, 0.1209], ["N", 0.5, 0.3333, 0.1209], ["N", 0.6667, 0.6667, 0.1209], ["N", 0.8333, 1.0, 0.1209], ["N", 0.6667, 0.1667, 0.1209], ["N", 0.8333, 0.5, 0.1209], ["N", 0.0, 0.8333, 0.1209], ["N", 1.0, 0.3333, 0.1209], ["Ga", 0.1667, 0.6667, 0.1614], ["Ga", 0.3333, 1.0, 0.1614], ["Ga", 0.1667, 0.1667, 0.1614], ["Ga", 0.3333, 0.5, 0.1614], ["Ga", 0.5, 0.8333, 0.1614], ["Ga", 0.5, 0.3333, 0.1614], ["Ga", 0.6667, 0.6667, 0.1614], ["Ga", 0.8333, 1.0, 0.1614], ["Ga", 0.6667, 0.1667, 0.1614], ["Ga", 0.8333, 0.5, 0.1614], ["Ga", 0.0, 0.8333, 0.1614], ["Ga", 1.0, 0.3333, 0.1614], ["N", 0.0, 0.5, 0.1747], ["N", 0.1667, 0.8333, 0.1747], ["N", 0.0, 0.0, 0.1747], ["N", 0.1667, 0.3333, 0.1747], ["N", 0.3333, 0.6667, 0.1747], ["N", 0.3333, 0.1667, 0.1747], ["N", 0.5, 0.5, 0.1747], ["N", 0.6667, 0.8333, 0.1747], ["N", 0.5, 0.0, 0.1747], ["N", 0.6667, 0.3333, 0.1747], ["N", 0.8333, 0.6667, 0.1747], ["N", 0.8333, 0.1667, 0.1747], ["Ga", 0.0, 0.5, 0.2152], ["Ga", 0.1667, 0.8333, 0.2152], ["Ga", 0.0, 0.0, 0.2152], ["Ga", 0.1667, 0.3333, 0.2152], ["Ga", 0.3333, 0.6667, 0.2152], ["Ga", 0.3333, 0.1667, 0.2152], ["Ga", 0.5, 0.5, 0.2152], ["Ga", 0.6667, 0.8333, 0.2152], ["Ga", 0.5, 0.0, 0.2152], ["Ga", 0.6667, 0.3333, 0.2152], ["Ga", 0.8333, 0.6667, 0.2152], ["Ga", 0.8333, 0.1667, 0.2152], ["N", 0.1667, 0.6667, 0.2285], ["N", 0.3333, 1.0, 0.2285], ["N", 0.1667, 0.1667, 0.2285], ["N", 0.3333, 0.5, 0.2285], ["N", 0.5, 0.8333, 0.2285], ["N", 0.5, 0.3333, 0.2285], ["N", 0.6667, 0.6667, 0.2285], ["N", 0.8333, 1.0, 0.2285], ["N", 0.6667, 0.1667, 0.2285], ["N", 0.8333, 0.5, 0.2285], ["N", 0.0, 0.8333, 0.2285], ["N", 1.0, 0.3333, 0.2285], ["H", 0.3333, 1.0, 0.2496], ["H", 0.1667, 0.1667, 0.2496], ["H", 0.3333, 0.5, 0.2496], ["H", 0.5, 0.8333, 0.2496], ["H", 0.6667, 0.6667, 0.2496], ["H", 0.6667, 0.1667, 0.2496], ["H", 0.8333, 0.5, 0.2496], ["H", 0.0, 0.8333, 0.2496], ["H", 1.0, 0.3333, 0.2496], ["B", 0.7454, 0.5636, 0.9544], ["O", 0.0059, 0.2402, 0.701], ["O", 0.9912, 0.2981, 0.8543], ["O", 0.3602, 0.2102, 0.8665], ["O", 0.1871, 0.8098, 0.6238], ["B", 0.4513, 0.7098, 0.9495], ["O", 0.7531, 0.8507, 0.7831], ["O", 0.5953, 0.1371, 0.6928], ["O", 0.2933, 0.6636, 0.7152], ["O", 0.5055, 0.8314, 0.6931], ["Sc", 0.4405, 0.0409, 0.846], ["B", 0.3071, 0.0037, 0.7973], ["B", 0.5612, 0.3102, 0.7296], ["O", 0.5461, 0.1158, 0.8084], ["O", 0.822, 0.0867, 0.8317], ["O", 0.6128, 0.9539, 0.6539], ["O", 0.7597, 0.1005, 0.6177], ["O", 0.4607, 0.7399, 0.9222], ["B", 0.2346, 0.1386, 0.7678], ["O", 0.0844, 0.3254, 0.7673], ["B", 0.8559, 0.4337, 0.8212], ["O", 0.1021, 0.5255, 0.7441], ["O", 0.2843, 0.9123, 0.8783], ["O", 0.6692, 0.122, 0.9289], ["O", 0.2986, 0.5237, 0.6518], ["O", 0.4328, 0.9613, 0.6158], ["O", 0.8297, 0.6669, 0.8552], ["B", 0.0446, 0.4161, 0.9128], ["O", 0.4036, 0.691, 0.6154], ["O", 0.4636, 0.3605, 0.6484], ["B", 0.8896, 0.2234, 0.8356], ["B", 0.4115, 0.6202, 0.637], ["O", 0.7448, 0.7847, 0.7262], ["O", 0.1649, 0.5337, 0.9225], ["B", 0.3174, 0.9585, 0.9055], ["O", 0.7899, 0.7328, 0.6393], ["Sc", 0.7044, 0.9189, 0.7455], ["O", 0.2714, 0.1177, 0.9621], ["O", 0.6246, 0.4645, 0.9686], ["O", 0.8005, 0.5211, 0.933], ["O", 0.2716, 0.9553, 0.8231], ["B", 0.345, 0.3295, 0.6348], ["O", 0.4598, 0.705, 0.874], ["O", 0.6066, 0.396, 0.7066], ["O", 0.1788, 0.8621, 0.9639], ["B", 0.9046, 0.1367, 0.7179], ["B", 0.4076, 0.7669, 0.8575], ["Sc", 0.7114, 0.247, 0.7837], ["B", 0.0451, 0.7168, 0.6315], ["O", 0.2684, 0.0991, 0.6153], ["O", 0.058, 0.7294, 0.8675], ["O", 0.3526, 0.3903, 0.6093], ["B", 0.0662, 0.275, 0.8737], ["O", 0.7852, 0.4484, 0.7996], ["B", 0.5055, 0.2799, 0.873], ["O", 0.8241, 0.6939, 0.9641], ["O", 0.2088, 0.2975, 0.9641], ["B", 0.8627, 0.7936, 0.7342], ["O", 0.9878, 0.8629, 0.7208], ["O", 0.4469, 0.9882, 0.9127], ["B", 0.7912, 0.7276, 0.8347], ["O", 0.575, 0.218, 0.8646], ["B", 0.3449, 0.1296, 0.7058], ["O", 0.3034, 0.1214, 0.7893], ["B", 0.8402, 0.6708, 0.6576], ["Sc", 0.8419, 0.5249, 0.757], ["O", 0.8618, 0.7299, 0.7613], ["B", 0.1958, 0.7782, 0.8666], ["Sc", 0.6762, 0.9102, 0.8175], ["O", 0.8884, 0.357, 0.7602], ["O", 0.5628, 0.4038, 0.8876], ["O", 0.8508, 0.3041, 0.8189], ["O", 0.0596, 0.395, 0.6619], ["B", 0.1618, 0.4526, 0.6424], ["O", 0.8406, 0.5587, 0.7188], ["B", 0.9701, 0.304, 0.6804], ["B", 0.1088, 0.9789, 0.7282], ["O", 0.6929, 0.8572, 0.6196], ["O", 0.0597, 0.528, 0.9649], ["O", 0.9177, 0.0707, 0.7391], ["B", 0.2114, 0.3538, 0.7561], ["B", 0.5698, 0.3444, 0.6376], ["O", 0.5426, 0.595, 0.9043], ["B", 0.76, 0.191, 0.95], ["O", 0.4946, 0.8791, 0.8412], ["O", 0.6399, 0.4086, 0.614], ["B", 0.4869, 0.4687, 0.8914], ["O", 0.2843, 0.4712, 0.74], ["B", 0.2315, 0.5569, 0.7331], ["O", 0.834, 0.2774, 0.6794], ["B", 0.4341, 0.7644, 0.7169], ["B", 0.5336, 0.1851, 0.6744], ["B", 0.3328, 0.88, 0.6332], ["O", 0.5527, 0.728, 0.967], ["O", 0.5, 0.8, 0.7409], ["O", 0.263, 0.7123, 0.8569], ["O", 0.7489, 0.5708, 0.6748], ["B", 0.6712, 0.7411, 0.6365], ["O", 0.7721, 0.3229, 0.9575], ["B", 0.8336, 0.4207, 0.9354], ["B", 0.0254, 0.3989, 0.7575], ["O", 0.9826, 0.7173, 0.6555], ["B", 0.5069, 0.0098, 0.788], ["O", 0.6244, 0.0073, 0.7792], ["O", 0.9671, 0.6285, 0.6105], ["O", 0.8533, 0.735, 0.809], ["O", 0.9137, 0.3961, 0.9171], ["B", 0.7355, 0.5103, 0.7003], ["O", 0.2312, 0.9822, 0.9214], ["O", 0.3493, 0.4058, 0.8833], ["O", 0.3981, 0.1441, 0.6799], ["O", 0.7615, 0.0962, 0.7126], ["O", 0.2102, 0.2345, 0.6436], ["O", 0.9272, 0.5232, 0.8417], ["O", 0.5444, 0.6491, 0.6463], ["B", 0.8208, 0.7767, 0.785], ["O", 0.0669, 0.32, 0.8999], ["O", 0.1439, 0.2131, 0.8668], ["O", 0.6037, 0.257, 0.6514], ["B", 0.1736, 0.5728, 0.9494], ["O", 0.4833, 0.9986, 0.9617], ["O", 0.205, 0.0452, 0.7078], ["O", 0.1351, 0.0197, 0.7552], ["O", 0.0267, 0.0358, 0.6198], ["B", 0.6879, 0.9784, 0.6304], ["B", 0.1623, 0.1595, 0.9612], ["O", 0.8255, 0.1393, 0.9641], ["O", 0.2657, 0.2718, 0.7615], ["O", 0.0321, 0.0501, 0.9633], ["B", 0.1637, 0.1164, 0.6269], ["B", 0.5325, 0.0354, 0.9356], ["O", 0.7014, 0.7735, 0.8382], ["B", 0.225, 0.98, 0.9499], ["O", 0.372, 0.9473, 0.7799], ["O", 0.1273, 0.4455, 0.6145], ["B", 0.4874, 0.6804, 0.8999], ["B", 0.9362, 0.6392, 0.8542], ["O", 0.3118, 0.6534, 0.9615], ["O", 0.6433, 0.3396, 0.753], ["B", 0.2827, 0.2735, 0.8722], ["B", 0.4899, 0.878, 0.6684], ["O", 0.3601, 0.852, 0.6593], ["B", 0.7304, 0.1699, 0.6938], ["O", 0.4292, 0.1948, 0.7287]]}, "definitions": "The barrier for holes is the channel's valence edge less the insulator's, and that for electrons is the insulator's conduction edge less the channel's. By our own rule, the glass's valence edge passes over one filled level for every 20 anions, which in oxides usually puts it 0.2 to 0.7 eV under the highest, and with nitrogen can put it further. Its conduction edge passes over up to as many empty levels that are spread over fewer than ten atoms.", "run_times": ["r²SCAN and HSE06 on the channel's crystal (4 atoms): 11 s on 16 vCPUs (Intel Xeon).", "melt, quench and vibrations of the glass with PET-MAD, 6 runs (125 atoms): 2,809 to 3,180 s each on 4 vCPUs (AMD EPYC).", "r²SCAN relaxation of the glass in the DFT code, 6 runs (125 atoms): 286 to 665 s each on 16 vCPUs (AMD EPYC, Intel Xeon).", "levels of the glass in the DFT code, once with HSE06 and twice with dielectric-dependent PBE0, 6 runs (125 atoms): 244 to 574 s each on 16 vCPUs (AMD EPYC, Intel Xeon).", "melt and quench of the insulator on the channel with PET-MAD, 10 runs (312 atoms): 1,058 to 1,781 s each on 16 vCPUs (AMD EPYC).", "r²SCAN relaxation of the stack in the DFT code, 10 runs (402 atoms): 544 to 1,345 s each on 16 vCPUs (Intel Xeon)."]}